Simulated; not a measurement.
{"material": "amorphous SiO₂/largely crystalline HfO₂ with an oxide layer of 50% Ga and 50% Sr", "family": "dipole layers between amorphous silica and largely crystalline hafnia", "design": {"dopant": "Sr", "codopant": "Ga", "share": 50}, "added_cations_1e14_per_cm2": {"Ga": 3.63, "Sr": 3.63}, "method": "Learned potentials made this structure. NEP89 quenched the two films, and PET-MAD relaxed them, and then, with every mass set to 25 u, melted the middle of the stack at 5000 K, held it at 3200 K for 4.5 ps, cooled it to 1400 K in 9 ps and then to 100 K, and relaxed it. r²SCAN at 500 eV (PAW, Γ point, dipole correction) then relaxed it for up to 12 steps, towards 0.12 eV/Å. Atoms tagged 0 stayed where the potentials put them, and those tagged 2 moved as one body. The undoped stacks' and crystalline oxides' values were calculated beforehand in the DFT code, with the same PAW files. A threshold shift is the vacuum step of a blank, which is the same stack with a layer of HfO₂, less this stack's.", "check_against_measurements": "This method missed its check: for six elements, differences between mean shifts were 0.32 V off, where 0.25 was allowed and predicting no change gives 0.44. That supports a large change's direction, and not its size. The other quantities are unchecked. No measured shift was compared for Ga. Measured with Sr alone, in other stacks: the most negative of five caps of unknown dose (Kirsch et al., Applied Physics Letters, 2008), whose shifts were 0.25 to 0.6 V in size (Sivasubramani et al., VLSI Symposium 2007).", "limits": "There is no silicon channel, gate metal or fixed charge, and the layer was put at the interface by hand. The potentials have no explicit long-range electrostatics. PET-MAD's energies favour large dipoles more than r²SCAN's do, so it probably exaggerates differences between layers. The slab's free faces can set its gap. The melt's height is fixed by an assumed volume for each oxide, which the added thickness mostly repeats.", "note": "This is one small glass. Its step scatters from glass to glass by 0.6 to 1.2 V, depending on the layer, so only the mean of many is a prediction. A state's shares are as the DFT code divides it among the atoms, and another division would give other shares.", "zero_of_the_shifts": "The blank only adds HfO₂ to HfO₂, which should shift nothing, yet its vacuum step lies 0.26 ± 0.05 V from that of the stack with no layer, for an unknown cause. So the zero of these shifts is unsure by about that much, and those from the blank were mostly more negative than the measured ones.", "threshold_shift_of_all_cells_V": {"mean": -0.615, "standard_error": 0.08, "cells": 128, "mean_from_the_stack_with_no_layer": -0.35}, "r2SCAN": {"vacuum_step_hafnia_less_silica_eV": 0.583, "slab_gap_eV": 3.211, "highest_filled_state_shares": {"Si": 0.0, "O": 0.95, "Hf": 0.05, "Sr": 0.0, "Ga": 0.0}, "lowest_empty_state_shares": {"Si": 0.08, "O": 0.61, "Hf": 0.09, "Sr": 0.06, "Ga": 0.16}, "threshold_shift_V": -2.002, "largest_force_left_eV_per_angstrom": 0.115, "dopants": {"Ga": {"effective_coordination_number": 3.79, "oxygen_bond_angstrom": 1.843, "share_of_its_oxygens_on_Si": 0.21, "share_of_its_oxygens_on_Hf": 0.71}, "Sr": {"effective_coordination_number": 5.15, "oxygen_bond_angstrom": 2.555, "share_of_its_oxygens_on_Si": 0.37, "share_of_its_oxygens_on_Hf": 0.63}}, "Si_O_Si_bridges": 44, "oxygens_on_one_Si": 8, "O_O_bonds": 0}, "structure_from_the_learned_potentials": {"cell_angstrom": [10.5, 10.5, 29.0], "elements": "Si O O Si Si Si Si O O Si Si O Si O O O O O O Si O O Si O O O O Si O Si O Si O O O O O O Si O O O Si O Si O Si Si O Si O Si Si O O Si O O O O O O O Si O Si O O O O O O O O O Hf Hf Hf O O O Hf O Hf O Hf O Hf Hf Hf O O O Hf O O Hf Hf O O Hf Hf O O O Hf O O Hf O O Hf O O O O O Hf Hf O O Hf O O Hf O O Hf Hf O O O O O O O O O O O Hf O O O Sr Ga O Sr Ga O Sr O Ga O O Ga O O O Sr O O", "tags": "000110000011010101110110011001011111011101001111100011011110010010101010121212222212222122112112112121211122111211212122112212222111211211211122111111111111111111", "positions_angstrom": [[0.76, 0.581, 5.977], [4.452, 4.374, 8.143], [8.65, 3.185, 6.866], [7.044, 3.172, 11.425], [2.068, 4.391, 9.92], [4.683, 7.5, 6.676], [5.706, 1.906, 6.07], [0.191, 9.733, 6.684], [2.17, 0.05, 5.324], [8.631, 1.666, 6.277], [7.525, 7.1, 11.079], [6.052, 7.395, 11.65], [9.533, 9.768, 7.826], [1.741, 6.638, 16.787], [4.379, 6.017, 6.064], [9.979, 0.24, 11.775], [1.183, 1.844, 6.902], [1.769, 0.009, 10.576], [10.329, 7.078, 13.533], [9.982, 3.385, 10.261], [5.341, 3.475, 5.805], [5.676, 10.273, 9.608], [8.578, 3.225, 13.981], [3.704, 10.429, 7.58], [3.813, 7.754, 8.032], [3.755, 1.489, 9.634], [2.092, 5.95, 9.327], [9.352, 4.511, 7.47], [2.787, 3.875, 6.166], [9.919, 0.376, 13.402], [4.206, 8.718, 5.686], [9.146, 6.025, 13.434], [10.153, 9.852, 9.313], [9.597, 4.443, 13.6], [8.091, 3.427, 15.502], [6.696, 10.29, 12.235], [7.197, 1.58, 5.527], [8.334, 8.431, 11.612], [4.813, 4.575, 9.73], [7.183, 3.231, 13.065], [8.646, 0.603, 7.519], [6.216, 4.281, 10.502], [1.56, 3.396, 7.114], [2.054, 3.38, 8.659], [3.297, 7.047, 9.356], [0.771, 10.351, 14.061], [7.618, 9.172, 12.9], [2.993, 1.046, 11.031], [3.158, 8.067, 10.581], [7.62, 7.162, 7.825], [9.89, 1.242, 5.284], [4.726, 0.668, 8.61], [5.686, 0.356, 11.158], [2.359, 2.096, 11.996], [8.622, 8.436, 7.822], [0.218, 0.441, 10.354], [7.448, 6.877, 9.456], [3.524, 4.116, 10.605], [6.191, 1.885, 11.014], [9.582, 4.357, 9.066], [0.354, 4.46, 6.835], [8.727, 9.878, 13.859], [4.675, 0.869, 5.35], [4.265, 4.461, 6.519], [10.468, 1.918, 9.783], [3.661, 10.243, 5.954], [4.644, 6.206, 9.874], [8.454, 5.859, 7.241], [0.779, 4.169, 10.887], [5.608, 1.663, 7.686], [8.623, 3.136, 11.075], [6.298, 7.531, 6.938], [3.034, 3.149, 17.416], [6.551, 1.574, 23.714], [4.473, 6.854, 18.004], [5.113, 1.573, 22.188], [4.726, 10.377, 16.251], [10.368, 5.069, 22.184], [6.225, 10.322, 21.901], [8.996, 5.067, 23.652], [3.699, 6.829, 21.709], [10.363, 1.573, 22.185], [8.205, 6.21, 14.801], [5.11, 8.574, 22.194], [3.697, 10.326, 21.706], [7.698, 10.322, 23.286], [8.957, 3.313, 21.701], [3.306, 6.796, 19.743], [7.701, 6.821, 23.286], [7.702, 3.318, 23.284], [2.667, 9.441, 16.621], [2.423, 5.017, 19.106], [3.74, 8.578, 23.666], [1.774, 4.642, 17.187], [4.102, 1.178, 14.974], [8.951, 6.823, 21.702], [5.943, 8.757, 18.599], [9.293, 10.489, 19.454], [1.299, 8.574, 23.713], [7.13, 7.091, 19.144], [2.448, 6.823, 23.291], [9.501, 3.345, 19.402], [6.234, 3.321, 21.893], [5.875, 8.627, 16.497], [6.081, 1.144, 16.884], [3.663, 3.063, 19.383], [0.984, 3.321, 21.893], [6.557, 5.069, 23.714], [2.276, 10.188, 18.622], [5.257, 5.351, 14.218], [2.475, 4.478, 15.171], [2.45, 3.321, 23.287], [2.502, 1.474, 19.422], [4.392, 10.123, 18.255], [0.977, 6.823, 21.9], [4.858, 8.266, 20.147], [0.975, 10.324, 21.9], [9.095, 6.823, 19.474], [2.446, 10.324, 23.29], [8.992, 8.573, 23.656], [5.526, 3.497, 18.16], [6.109, 6.943, 15.143], [3.741, 1.574, 23.662], [3.706, 3.32, 21.705], [6.07, 5.378, 18.591], [6.226, 6.824, 21.902], [1.304, 5.07, 23.713], [10.362, 8.574, 22.186], [5.117, 5.07, 22.189], [10.339, 3.967, 17.481], [8.026, 4.681, 18.605], [2.187, 8.342, 19.333], [8.948, 10.324, 21.699], [4.815, 5.143, 20.108], [7.48, 9.914, 18.883], [6.552, 8.572, 23.716], [9.438, 6.77, 17.455], [5.176, 1.772, 19.995], [1.299, 1.576, 23.715], [10.342, 1.653, 20.083], [8.627, 5.101, 16.632], [8.155, 1.923, 18.93], [3.745, 5.072, 23.658], [8.991, 1.568, 23.659], [2.053, 2.099, 14.287], [3.437, 5.739, 14.3], [6.623, 5.638, 16.649], [5.367, 3.207, 15.643], [6.367, 1.772, 18.589], [9.872, 8.563, 20.01], [0.144, 8.543, 16.049], [0.259, 10.235, 18.071], [3.23, 7.657, 16.758], [4.012, 7.357, 15.137], [2.984, 6.515, 12.702], [4.345, 7.067, 11.699], [10.148, 5.174, 20.068], [8.277, 5.96, 11.998], [4.186, 0.159, 11.754], [1.31, 8.381, 12.25], [6.755, 8.31, 13.914], [9.537, 1.906, 13.809]]}, "structure_after_r2SCAN": {"cell_angstrom": [10.5, 10.5, 29.0], "elements": "Si O O Si Si Si Si O O Si Si O Si O O O O O O Si O O Si O O O O Si O Si O Si O O O O O O Si O O O Si O Si O Si Si O Si O Si Si O O Si O O O O O O O Si O Si O O O O O O O O O Hf Hf Hf O O O Hf O Hf O Hf O Hf Hf Hf O O O Hf O O Hf Hf O O Hf Hf O O O Hf O O Hf O O Hf O O O O O Hf Hf O O Hf O O Hf O O Hf Hf O O O O O O O O O O O Hf O O O Sr Ga O Sr Ga O Sr O Ga O O Ga O O O Sr O O", "tags": "000110000011010101110110011001011111011101001111100011011110010010101010121212222212222122112112112121211122111211212122112212222111211211211122111111111111111111", "positions_angstrom": [[0.76, 0.581, 5.977], [4.452, 4.374, 8.143], [8.65, 3.185, 6.866], [7.048, 3.146, 11.402], [2.074, 4.392, 9.925], [4.683, 7.5, 6.676], [5.706, 1.906, 6.07], [0.191, 9.733, 6.684], [2.17, 0.05, 5.324], [8.631, 1.666, 6.277], [7.525, 7.088, 11.058], [6.053, 7.408, 11.601], [9.533, 9.768, 7.826], [1.724, 6.608, 16.73], [4.379, 6.017, 6.064], [9.99, 0.232, 11.751], [1.183, 1.844, 6.902], [1.789, -0.002, 10.559], [10.323, 7.049, 13.454], [9.99, 3.37, 10.251], [5.341, 3.475, 5.805], [5.679, 10.26, 9.583], [8.591, 3.203, 13.948], [3.704, 10.429, 7.58], [3.813, 7.754, 8.032], [3.759, 1.485, 9.631], [2.106, 5.949, 9.329], [9.352, 4.511, 7.47], [2.787, 3.875, 6.166], [9.924, 0.354, 13.379], [4.206, 8.718, 5.686], [9.144, 5.993, 13.395], [10.17, 9.852, 9.295], [9.601, 4.409, 13.522], [8.111, 3.395, 15.463], [6.73, 10.276, 12.197], [7.197, 1.58, 5.527], [8.347, 8.417, 11.566], [4.813, 4.57, 9.731], [7.192, 3.197, 13.034], [8.646, 0.603, 7.519], [6.217, 4.259, 10.485], [1.56, 3.396, 7.114], [2.054, 3.38, 8.659], [3.312, 7.05, 9.371], [0.778, 10.331, 14.031], [7.636, 9.143, 12.865], [3.004, 1.029, 11.037], [3.181, 8.072, 10.587], [7.62, 7.162, 7.825], [9.89, 1.242, 5.284], [4.726, 0.668, 8.61], [5.702, 0.334, 11.141], [2.36, 2.073, 11.999], [8.622, 8.436, 7.822], [0.241, 0.434, 10.344], [7.446, 6.859, 9.434], [3.528, 4.106, 10.602], [6.191, 1.867, 10.978], [9.582, 4.357, 9.066], [0.354, 4.46, 6.835], [8.73, 9.862, 13.826], [4.675, 0.869, 5.35], [4.265, 4.461, 6.519], [10.491, 1.91, 9.763], [3.661, 10.243, 5.954], [4.652, 6.196, 9.874], [8.454, 5.859, 7.241], [0.78, 4.16, 10.877], [5.608, 1.663, 7.686], [8.617, 3.098, 11.027], [6.298, 7.531, 6.938], [2.993, 3.12, 17.342], [6.513, 1.542, 23.653], [4.444, 6.814, 17.93], [5.075, 1.541, 22.127], [4.709, 10.338, 16.178], [10.33, 5.036, 22.123], [6.187, 10.29, 21.84], [8.958, 5.035, 23.591], [3.661, 6.796, 21.647], [10.325, 1.54, 22.124], [8.212, 6.16, 14.755], [5.072, 8.542, 22.132], [3.659, 10.294, 21.644], [7.66, 10.289, 23.225], [8.919, 3.281, 21.639], [3.284, 6.767, 19.692], [7.663, 6.788, 23.225], [7.663, 3.286, 23.223], [2.643, 9.411, 16.56], [2.395, 4.985, 19.05], [3.701, 8.546, 23.605], [1.741, 4.617, 17.156], [4.083, 1.154, 14.912], [8.913, 6.791, 21.64], [5.919, 8.712, 18.542], [9.255, 10.454, 19.41], [1.261, 8.541, 23.652], [7.092, 7.055, 19.064], [2.41, 6.791, 23.229], [9.447, 3.299, 19.383], [6.196, 3.289, 21.832], [5.854, 8.578, 16.426], [6.065, 1.099, 16.803], [3.642, 3.033, 19.321], [0.946, 3.288, 21.832], [6.518, 5.037, 23.652], [2.27, 10.162, 18.584], [5.248, 5.347, 14.107], [2.462, 4.452, 15.126], [2.412, 3.288, 23.226], [2.482, 1.453, 19.366], [4.372, 10.099, 18.178], [0.939, 6.79, 21.839], [4.826, 8.229, 20.075], [0.937, 10.292, 21.838], [9.049, 6.784, 19.445], [2.408, 10.292, 23.229], [8.953, 8.54, 23.595], [5.499, 3.453, 18.078], [6.105, 6.907, 15.096], [3.703, 1.541, 23.601], [3.668, 3.287, 21.643], [6.031, 5.337, 18.516], [6.188, 6.791, 21.841], [1.266, 5.038, 23.652], [10.324, 8.541, 22.125], [5.079, 5.038, 22.128], [10.304, 3.943, 17.433], [7.984, 4.652, 18.569], [2.167, 8.315, 19.278], [8.909, 10.291, 21.638], [4.788, 5.111, 20.038], [7.436, 9.889, 18.824], [6.513, 8.54, 23.655], [9.403, 6.748, 17.414], [5.156, 1.745, 19.931], [1.26, 1.544, 23.653], [10.305, 1.612, 20.02], [8.621, 5.064, 16.625], [8.119, 1.879, 18.871], [3.707, 5.039, 23.597], [8.953, 1.535, 23.598], [2.024, 2.084, 14.329], [3.421, 5.702, 14.261], [6.595, 5.587, 16.575], [5.383, 3.166, 15.573], [6.333, 1.712, 18.52], [9.836, 8.523, 19.942], [0.132, 8.52, 16.113], [0.248, 10.209, 18.029], [3.216, 7.63, 16.702], [3.995, 7.323, 15.073], [2.974, 6.465, 12.652], [4.358, 7.049, 11.716], [10.11, 5.14, 20.011], [8.262, 5.936, 11.96], [4.206, 0.144, 11.74], [1.373, 8.402, 12.344], [6.773, 8.269, 13.86], [9.545, 1.884, 13.772]]}, "run_times": ["melt and quench of 2 cells with the learned potential PET-MAD, 64 runs (162 atoms): 2,303 to 5,479 s each on 4 vCPUs (AMD EPYC, Intel Xeon).", "r²SCAN relaxation, 128 runs (162 atoms): 106 to 926 s each on 16 vCPUs (AMD EPYC, Intel Xeon).", "HSE06 single point, 4 runs (162 atoms): 407 to 569 s each on 16 vCPUs (AMD EPYC)."]}